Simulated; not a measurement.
{"material": "amorphous SiO₂/largely crystalline HfO₂ with an oxide layer of 50% Ba and 50% La", "family": "dipole layers between amorphous silica and largely crystalline hafnia", "design": {"dopant": "Ba", "codopant": "La", "share": 50}, "added_cations_1e14_per_cm2": {"Ba": 3.63, "La": 3.63}, "method": "Learned potentials made this structure. NEP89 quenched the two films, and PET-MAD relaxed them, and then, with every mass set to 25 u, melted the middle of the stack at 5000 K, held it at 3200 K for 4.5 ps, cooled it to 1400 K in 9 ps and then to 100 K, and relaxed it. r²SCAN at 500 eV (PAW, Γ point, dipole correction) then relaxed it for up to 12 steps, towards 0.12 eV/Å. Atoms tagged 0 stayed where the potentials put them, and those tagged 2 moved as one body. The undoped stacks' and crystalline oxides' values were calculated beforehand in the DFT code, with the same PAW files. A threshold shift is the vacuum step of a blank, which is the same stack with a layer of HfO₂, less this stack's.", "check_against_measurements": "This method missed its check: for six elements, differences between mean shifts were 0.32 V off, where 0.25 was allowed and predicting no change gives 0.44. That supports a large change's direction, and not its size. The other quantities are unchecked. No measured shift was compared for Ba.", "limits": "There is no silicon channel, gate metal or fixed charge, and the layer was put at the interface by hand. The potentials have no explicit long-range electrostatics. PET-MAD's energies favour large dipoles more than r²SCAN's do, so it probably exaggerates differences between layers. The slab's free faces can set its gap. The melt's height is fixed by an assumed volume for each oxide, which the added thickness mostly repeats.", "note": "This is one small glass. Its step scatters from glass to glass by 0.6 to 1.2 V, depending on the layer, so only the mean of many is a prediction. A state's shares are as the DFT code divides it among the atoms, and another division would give other shares.", "zero_of_the_shifts": "The blank only adds HfO₂ to HfO₂, which should shift nothing, yet its vacuum step lies 0.26 ± 0.05 V from that of the stack with no layer, for an unknown cause. So the zero of these shifts is unsure by about that much, and those from the blank were mostly more negative than the measured ones.", "threshold_shift_of_all_cells_V": {"mean": -1.017, "standard_error": 0.071, "cells": 128, "mean_from_the_stack_with_no_layer": -0.752}, "r2SCAN": {"vacuum_step_hafnia_less_silica_eV": -0.532, "slab_gap_eV": 4.111, "highest_filled_state_shares": {"O": 0.94, "Si": 0.0, "Hf": 0.05, "La": 0.0, "Ba": 0.0}, "lowest_empty_state_shares": {"O": 0.57, "Si": 0.06, "Hf": 0.09, "La": 0.2, "Ba": 0.08}, "threshold_shift_V": -0.744, "largest_force_left_eV_per_angstrom": 0.072, "dopants": {"Ba": {"effective_coordination_number": 5.21, "oxygen_bond_angstrom": 2.662, "share_of_its_oxygens_on_Si": 0.67, "share_of_its_oxygens_on_Hf": 0.57}, "La": {"effective_coordination_number": 4.84, "oxygen_bond_angstrom": 2.378, "share_of_its_oxygens_on_Si": 0.54, "share_of_its_oxygens_on_Hf": 0.62}}, "Si_O_Si_bridges": 39, "oxygens_on_one_Si": 18, "O_O_bonds": 0}, "structure_from_the_learned_potentials": {"cell_angstrom": [10.5, 10.5, 30.0], "elements": "O O O O O O Si O Si Si Si O O O O O Si Si Si O O O O O O Si Si Si O O O Si O O O O Si O O O O Si O O O O Si Si O O Si Si O O Si O O O O O Si Si Si Si O O O Si O O O Si O O Hf O O Hf Hf Hf O O O Hf O O O O Hf O O O Hf O O Hf O O O O Hf O Hf O O Hf O O O O O O Hf Hf Hf O Hf Hf O O O Hf Hf O Hf O O O Hf O Hf O O O O O O O O Hf Hf O O Hf O O La Ba La O O O O Ba O La Ba La O O Ba O", "tags": "010001100100101110101101100111011110100001101111011100001100000110101010222211121121122122122121222111221222211122111111122211121211212121222211111111111111111111", "positions_angstrom": [[2.609, 7.785, 8.415], [1.711, 5.862, 14.698], [5.663, 5.964, 8.632], [4.306, 8.141, 6.467], [8.296, 1.01, 6.304], [0.695, 3.682, 13.857], [9.297, 6.949, 15.702], [8.242, 5.737, 7.627], [5.286, 4.387, 8.566], [10.457, 2.335, 14.498], [10.488, 8.053, 6.581], [6.395, 3.799, 7.557], [8.836, 8.134, 14.669], [2.153, 3.563, 5.847], [5.437, 3.624, 9.977], [1.328, 9.794, 9.6], [5.342, 6.48, 15.174], [8.825, 5.439, 6.141], [1.276, 8.211, 9.211], [3.838, 4.085, 7.904], [5.244, 1.017, 10.544], [9.534, 5.591, 14.77], [0.274, 1.742, 6.137], [7.769, 7.143, 9.862], [5.622, 7.916, 11.255], [6.728, 1.001, 6.634], [0.624, 3.317, 6.381], [5.909, 10.338, 15.377], [8.002, 8.336, 12.246], [9.884, 0.434, 10.94], [6.477, 1.127, 8.262], [5.899, 0.108, 9.387], [2.108, 1.376, 17.279], [7.118, 9.785, 10.131], [0.248, 5.877, 12.449], [6.797, 8.0, 7.651], [0.468, 3.469, 9.525], [1.538, 8.068, 6.063], [9.853, 0.628, 8.332], [2.889, 5.972, 6.392], [6.051, 10.086, 6.21], [1.435, 5.915, 11.293], [1.162, 1.982, 9.748], [4.785, 4.361, 5.487], [6.62, 1.149, 16.032], [1.242, 4.708, 10.243], [5.045, 2.55, 11.165], [0.322, 0.593, 9.645], [9.567, 6.902, 5.843], [9.467, 3.387, 10.11], [7.454, 8.296, 13.798], [7.084, 8.262, 10.846], [9.976, 4.324, 5.811], [4.895, 9.647, 8.532], [7.15, 6.618, 8.444], [6.222, 2.207, 5.65], [6.861, 9.749, 14.118], [1.2, 7.427, 10.633], [7.487, 4.775, 5.378], [0.604, 3.731, 7.936], [3.409, 4.463, 6.37], [5.507, 8.925, 7.213], [6.265, 3.812, 5.936], [0.413, 5.288, 13.954], [2.85, 5.902, 12.005], [0.049, 7.833, 8.233], [0.95, 1.081, 14.384], [2.859, 7.511, 6.832], [2.931, 6.819, 17.324], [9.984, 9.557, 6.232], [8.301, 6.507, 16.857], [9.77, 0.587, 6.725], [8.762, 3.552, 22.608], [1.769, 8.804, 22.615], [7.012, 10.217, 23.093], [3.512, 1.158, 24.622], [9.139, 2.097, 13.559], [2.169, 7.694, 15.69], [1.851, 3.601, 20.485], [5.264, 2.304, 24.196], [5.954, 7.788, 19.099], [5.599, 4.714, 18.731], [3.518, 8.849, 24.573], [2.986, 0.705, 19.07], [7.049, 9.784, 20.867], [1.765, 6.082, 22.805], [7.015, 6.408, 24.617], [0.004, 4.437, 20.834], [7.014, 4.967, 23.092], [1.765, 3.554, 22.611], [7.011, 4.802, 20.998], [5.267, 3.55, 22.609], [3.514, 10.216, 23.097], [1.23, 4.042, 18.457], [8.764, 8.801, 22.611], [5.139, 9.01, 20.51], [0.016, 6.408, 24.62], [5.263, 0.83, 22.808], [7.014, 1.159, 24.618], [3.285, 2.469, 15.148], [7.011, 6.15, 18.462], [5.839, 9.229, 16.545], [8.763, 2.305, 24.193], [3.516, 3.599, 24.567], [4.811, 10.204, 18.836], [1.766, 7.553, 24.197], [1.765, 0.831, 22.807], [0.014, 1.159, 24.62], [3.516, 6.406, 24.618], [3.788, 2.601, 19.511], [4.506, 0.094, 14.607], [3.486, 4.714, 20.974], [0.014, 10.218, 23.096], [3.515, 4.967, 23.091], [8.957, 8.806, 20.406], [0.046, 9.916, 21.064], [5.303, 3.7, 20.411], [4.41, 8.197, 17.718], [0.297, 7.452, 20.276], [3.545, 7.904, 19.809], [0.192, 7.425, 16.354], [5.265, 7.554, 24.193], [1.764, 2.304, 24.195], [0.014, 8.85, 24.571], [2.702, 0.538, 15.388], [3.444, 10.217, 21.002], [8.383, 7.032, 19.647], [8.764, 0.828, 22.805], [1.76, 8.723, 20.512], [5.263, 8.802, 22.608], [0.379, 2.288, 17.981], [6.8, 2.338, 20.141], [5.265, 6.079, 22.803], [1.686, 9.764, 18.902], [7.012, 8.85, 24.568], [8.476, 4.619, 18.709], [7.014, 3.601, 24.569], [1.346, 1.803, 19.836], [0.011, 3.601, 24.566], [0.014, 4.969, 23.093], [8.765, 7.554, 24.196], [8.765, 6.08, 22.806], [9.214, 2.069, 18.999], [8.512, 3.503, 20.356], [1.956, 9.196, 14.336], [6.203, 2.755, 12.306], [7.207, 0.588, 18.452], [10.399, 9.614, 13.006], [8.239, 2.03, 11.308], [6.557, 7.031, 14.207], [3.577, 2.713, 11.711], [8.809, 9.684, 18.68], [10.09, 2.612, 16.072], [3.615, 4.227, 17.163], [4.018, 7.299, 14.756], [3.394, 4.008, 13.51], [7.303, 3.333, 15.003], [10.345, 6.107, 18.609], [5.59, 6.615, 16.785], [5.205, 4.896, 14.872], [3.657, 8.473, 12.374], [3.073, 9.365, 16.648]]}, "structure_after_r2SCAN": {"cell_angstrom": [10.5, 10.5, 30.0], "elements": "O O O O O O Si O Si Si Si O O O O O Si Si Si O O O O O O Si Si Si O O O Si O O O O Si O O O O Si O O O O Si Si O O Si Si O O Si O O O O O Si Si Si Si O O O Si O O O Si O O Hf O O Hf Hf Hf O O O Hf O O O O Hf O O O Hf O O Hf O O O O Hf O Hf O O Hf O O O O O O Hf Hf Hf O Hf Hf O O O Hf Hf O Hf O O O Hf O Hf O O O O O O O O Hf Hf O O Hf O O La Ba La O O O O Ba O La Ba La O O Ba O", "tags": "010001100100101110101101100111011110100001101111011100001100000110101010222211121121122122122121222111221222211122111111122211121211212121222211111111111111111111", "positions_angstrom": [[2.609, 7.785, 8.415], [1.314, 5.633, 14.691], [5.663, 5.964, 8.632], [4.306, 8.141, 6.467], [8.296, 1.01, 6.304], [0.253, 3.526, 13.724], [8.866, 6.746, 15.649], [8.242, 5.737, 7.627], [5.286, 4.387, 8.566], [10.049, 2.171, 14.405], [10.488, 8.053, 6.581], [6.395, 3.799, 7.557], [8.384, 7.998, 14.712], [2.153, 3.563, 5.847], [5.432, 3.624, 9.972], [1.304, 9.788, 9.601], [4.912, 6.306, 15.107], [8.825, 5.439, 6.141], [1.271, 8.207, 9.217], [3.838, 4.085, 7.904], [5.267, 1.04, 10.528], [9.121, 5.476, 14.598], [0.274, 1.742, 6.137], [7.697, 7.126, 9.889], [5.357, 7.974, 11.014], [6.728, 1.001, 6.634], [0.624, 3.317, 6.381], [5.454, 10.174, 15.321], [7.659, 8.196, 12.272], [9.834, 0.449, 10.932], [6.477, 1.127, 8.262], [5.885, 0.102, 9.387], [1.639, 1.194, 17.184], [7.086, 9.761, 10.136], [0.017, 5.81, 12.371], [6.797, 8.0, 7.651], [0.433, 3.447, 9.518], [1.538, 8.068, 6.063], [9.853, 0.628, 8.332], [2.889, 5.972, 6.392], [6.051, 10.086, 6.21], [1.29, 5.901, 11.306], [1.147, 1.976, 9.749], [4.785, 4.361, 5.487], [6.124, 1.008, 15.956], [1.186, 4.692, 10.245], [4.977, 2.559, 11.147], [0.3, 0.593, 9.662], [9.567, 6.902, 5.843], [9.42, 3.353, 10.046], [7.042, 8.135, 13.792], [6.876, 8.223, 10.802], [9.976, 4.324, 5.811], [4.895, 9.647, 8.532], [7.15, 6.618, 8.444], [6.222, 2.207, 5.65], [6.39, 9.571, 14.065], [1.12, 7.41, 10.624], [7.487, 4.775, 5.378], [0.604, 3.731, 7.936], [3.409, 4.463, 6.37], [5.507, 8.925, 7.213], [6.265, 3.812, 5.936], [0.036, 5.144, 13.86], [2.657, 5.881, 12.098], [0.049, 7.833, 8.233], [0.548, 0.923, 14.282], [2.859, 7.511, 6.832], [2.52, 6.614, 17.227], [9.984, 9.557, 6.232], [7.87, 6.22, 16.769], [9.77, 0.587, 6.725], [8.192, 3.318, 22.526], [1.199, 8.569, 22.532], [6.442, 9.983, 23.011], [2.942, 0.923, 24.54], [8.742, 1.903, 13.478], [1.724, 7.501, 15.638], [1.298, 3.373, 20.411], [4.694, 2.07, 24.114], [5.405, 7.523, 19.075], [5.057, 4.491, 18.63], [2.948, 8.614, 24.491], [2.481, 0.483, 18.987], [6.496, 9.553, 20.785], [1.195, 5.847, 22.723], [6.445, 6.174, 24.535], [-0.558, 4.213, 20.749], [6.444, 4.733, 23.01], [1.195, 3.319, 22.528], [6.454, 4.578, 20.911], [4.697, 3.316, 22.527], [2.943, 9.982, 23.014], [0.68, 3.799, 18.381], [8.194, 8.567, 22.529], [4.585, 8.784, 20.443], [-0.554, 6.173, 24.537], [4.693, 0.596, 22.725], [6.444, 0.924, 24.536], [2.874, 2.263, 15.053], [6.491, 5.917, 18.379], [5.399, 9.083, 16.504], [8.193, 2.07, 24.111], [2.945, 3.365, 24.485], [4.305, 9.983, 18.768], [1.196, 7.318, 24.115], [1.194, 0.597, 22.724], [-0.556, 0.925, 24.538], [2.946, 6.172, 24.536], [3.252, 2.386, 19.413], [4.048, -0.122, 14.538], [2.926, 4.487, 20.892], [-0.556, 9.984, 23.014], [2.944, 4.733, 23.009], [8.4, 8.576, 20.324], [-0.526, 9.713, 20.977], [4.751, 3.491, 20.322], [3.956, 8.008, 17.64], [-0.244, 7.258, 20.174], [2.98, 7.728, 19.719], [-0.237, 7.187, 16.314], [4.695, 7.319, 24.111], [1.194, 2.07, 24.113], [-0.557, 8.615, 24.489], [2.243, 0.353, 15.336], [2.884, 10.02, 20.916], [7.856, 6.792, 19.563], [8.194, 0.594, 22.723], [1.189, 8.551, 20.418], [4.692, 8.567, 22.526], [-0.128, 2.033, 17.917], [6.243, 2.122, 20.054], [4.695, 5.845, 22.721], [1.12, 9.599, 18.806], [6.442, 8.616, 24.486], [7.904, 4.374, 18.63], [6.444, 3.367, 24.487], [0.828, 1.577, 19.755], [-0.559, 3.366, 24.484], [-0.556, 4.734, 23.01], [8.195, 7.319, 24.114], [8.195, 5.846, 22.723], [8.685, 1.864, 18.904], [7.954, 3.264, 20.279], [1.528, 9.002, 14.268], [6.091, 2.758, 12.312], [6.668, 0.378, 18.377], [10.021, 9.425, 12.922], [8.1, 2.014, 11.196], [6.109, 6.865, 14.105], [3.478, 2.664, 11.602], [8.255, 9.444, 18.601], [9.668, 2.441, 15.971], [3.069, 3.997, 17.091], [3.607, 7.168, 14.741], [2.998, 3.828, 13.442], [6.889, 3.169, 14.906], [9.792, 5.84, 18.563], [5.196, 6.453, 16.702], [4.749, 4.727, 14.807], [3.503, 8.46, 12.466], [2.605, 9.188, 16.605]]}, "run_times": ["melt and quench of 2 cells with the learned potential PET-MAD, 64 runs (162 atoms): 1,986 to 5,332 s each on 4 vCPUs (AMD EPYC, Intel Xeon).", "r²SCAN relaxation, 128 runs (162 atoms): 138 to 1,000 s each on 16 vCPUs (AMD EPYC, Intel Xeon).", "HSE06 single point, 4 runs (162 atoms): 457 to 751 s each on 16 vCPUs (AMD EPYC)."]}